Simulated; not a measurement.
{"formula": "Tb3Fe5O12", "space_group": "Ia-3d", "property": "the elastic constants, and the bulk, shear and Young's moduli", "method": {"name": "small strains, starting from the crystal as relaxed in vdW-DF3-opt2", "program": "VASP 6.6.1", "run_in": "vdW-DF3-opt2", "as_run": ["VASP strained the relaxed crystal, in vdW-DF3-opt2."], "in_general": "The cell is strained slightly along each independent direction, its atoms are relaxed, and the elastic constants are read from the stresses, in the ground state's own method and magnetic order. The moduli are Hill's means for a dense polycrystal at 0 K. They say how a perfect crystal gives at first, and nothing of when it yields or breaks. Our DFT code, VASP or ABINIT gives the forces and stresses, and our own scripts fit the constants to them. Outside our DFT code they also relax the atoms, and they correct VASP's stress for its cutoff.", "caveats": ["Our PAW files hold the 4f electrons of Tb in the core, as those of a trivalent ion, so its 4f moments and levels are left out unless a method treats that shell by name."]}, "notes": ["VASP strained the relaxed crystal, in vdW-DF3-opt2."], "structure": {"cell": {"a": 12.336}, "sites": [["Tb", "24c", 0.125, 0, 0.25], ["Fe", "16a", 0, 0, 0], ["Fe", "24d", 0.375, 0, 0.25], ["O", "96h", 0.0279, 0.0569, 0.6498]], "relaxed_in": "vdW-DF3-opt2", "starting_structure": "a measured one from the Crystallography Open Database"}, "values": {"bulk_modulus_in_GPa": 159, "shear_modulus_in_GPa": 70, "Young's_modulus_in_GPa": 182}, "notes_on_the_results": {"notes": ["Elastic constants in GPa (atoms relaxed under strains of about 1%): C₁₁ = 254, C₁₂ = 112, C₄₄ = 68.5.", "A polycrystal, by Hill's mean: bulk modulus 159 GPa, shear modulus 69.6 GPa, Young's modulus 182 GPa, Poisson's ratio 0.31."]}, "run_times": {"this_calculation": ["The learned potential PET-OMat, finite-difference Hessian to precondition DFT's relaxation, 3 runs (80 atoms): 13 to 25 s each on 4 vCPUs (AMD EPYC), summing to 62 s.", "VASP, vdW-DF3-opt2 relaxation in a fixed cell for the elastic constants, 3 runs (80 atoms, 4×4×4 k-mesh, spin-polarised): from 56 min (2 steps) to 8.0 h (6 steps) on 32 vCPUs (AMD EPYC), summing to 14 h.", "Together these used 448 vCPU-hours."]}}